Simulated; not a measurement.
{"formula": "Cs2Hg6S7", "space_group": "P4_2nm", "property": "relaxed structure and ground state", "method": {"name": "B3LYP", "program": "dft", "in_general": "The crystal is relaxed with density functional theory in a plane-wave PAW code, using B3LYP, a hybrid functional that was fitted to molecules, with a fifth of exact exchange, with spin. DFT starts from a learned potential's guess (PET-MAD or PET-OMat) where that lies near the starting structure, and from the starting structure too where the guess goes far. A few collinear magnetic orders are tried wherever a moment survives, and the relaxation keeps the starting symmetry unless such an order lowers it. All this is at 0 K, for perfectly ordered crystals, without zero-point energy, spin–orbit coupling, a Hubbard U or long-range dispersion forces. Here r²SCAN relaxes each crystal first and searches its magnetic orders. B3LYP then relaxes it again on a coarser k-mesh, and its energy is corrected to the usual mesh by the change that r²SCAN shows between the two. In HSE06, where we tested it, that leaves an error of about 2 meV per atom in an insulator, and up to 20 in a metal. Where both functionals give a crystal no moments and a gap of over 0.15 eV, and r²SCAN shows that the coarser mesh displaces its structure, that is corrected in the same way."}, "structure": {"cell": {"a": 14.553, "c": 4.307}, "sites": [["Cs", "4c", 0.1712, 0.1712, 0], ["Hg", "4c", 0.4038, 0.4038, 0.1087], ["Hg", "8d", 0.0696, 0.6544, -0.0005], ["S", "2a", 0, 0, 0.294], ["S", "4c", 0.3182, 0.3182, 0.4776], ["S", "8d", 0.0259, 0.3124, 0.4993]], "relaxed_in": "B3LYP", "starting_structure": "a measured one from the Crystallography Open Database", "before_relaxation": {"space_group": "P4_2nm", "cell": {"a": 14.063, "c": 4.189}, "sites": [["Cs", "4c", 0.1689, 0.1689, 0], ["Hg", "4c", 0.4008, 0.4008, 0.1013], ["Hg", "8d", 0.0741, 0.6525, 0.0085], ["S", "2a", 0, 0, 0.2851], ["S", "4c", 0.3172, 0.3172, 0.5038], ["S", "8d", 0.0207, 0.308, 0.5071]]}}, "values": {"volume_Å3_per_atom": 30.41, "density_g_per_cm3": 6.17, "formation_energy_eV_per_atom": -0.425, "band_gap_eV": 1.56, "least_direct_gap_eV": 1.56, "magnetic_order": "none"}, "measured": ["Measured at 215 K: a = 14.063 Å and c = 4.189 Å (Bugaris and Ibers, Acta Crystallographica E, 2008; COD 2219453). The relaxed volume is 10.1% larger. In the measured cell, the relaxed fractional coordinates put every atom within 0.10 Å of its measured place."], "notes_on_the_results": {"notes": ["Relaxed Cs₂Hg₆S₇: space group P4_2nm, 30 atoms in the primitive cell, 30.41 Å³ per atom, 6.17 g/cm³", "Neighbours: Cs has 7 S at 3.65 to 3.77 Å. Hg1 has 3 S (1 at 2.37, 1 at 2.40 and 1 at 3.24 Å, the nearest two 172° apart) [HgS₃, flat, with angles of 89, 99 and 172°; 3 more S at 3.55 to 3.64 Å]. Hg2 has 4 S (1 at 2.54, 2 at 2.61 and 1 at 2.89 Å) [HgS₄, with angles of 97 to 120°]. S1 has 2 Hg at 2.40 Å (111° apart) and 2 Cs at 3.74 Å. S2 has 4 Hg (1 at 2.37, 2 at 2.89 and 1 at 3.24 Å) and 2 Cs at 3.66 and 3.77 Å. S3 has 3 Hg (1 at 2.54 and 2 at 2.61 Å) and 2 Cs at 3.65 Å. The shortest Hg–Hg distance is 3.96 Å.", "Formation energy: −0.425 eV per atom, from bcc Cs (space group Im-3m), solid Hg (space group R-3m) and orthorhombic S₈ (space group Fddd).", "Magnetism: no moments.", "r²SCAN had relaxed the crystal to 28.07 Å³ per atom.", "Band gap (B3LYP): 1.56 eV, direct, at Γ. On this structure r²SCAN's gap is 0.78 eV, and direct."]}, "run_times": {"this_calculation": ["r²SCAN single point, 3 runs (30 atoms): from 24 s (12 k-points) to 53 s (12 k-points, spin-polarised) on 4 vCPUs (AMD EPYC), summing to 2.0 min.", "r²SCAN single point, 2 runs (30 atoms): 33 s (48 k-points) and 56 s (81 k-points) on 16 vCPUs (Intel Xeon).", "r²SCAN relaxation (30 atoms, 20 k-points, 5 steps): 33 s on 16 vCPUs (Intel Xeon).", "B3LYP relaxation (30 atoms, 12 k-points, 6 steps): 2.7 min on 32 vCPUs (AMD EPYC).", "r²SCAN single point with band energies, 3 runs (30 atoms, 32 k-points): from 20 s (bands at 3 k-points) to 64 s (bands at 42 k-points) on 16 vCPUs, summing to 2.1 min.", "B3LYP single point (30 atoms, 12 k-points): 53 s on 32 vCPUs (AMD EPYC).", "B3LYP single point with band energies (30 atoms, 12 k-points, bands at 2 k-points): 76 s on 32 vCPUs (Intel Xeon).", "Together these used 3.8 vCPU-hours."]}}